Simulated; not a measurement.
{"formula": "Mg2SiO4", "space_group": "Fddd", "property": "band gap", "method": {"name": "HSE06, without phonons or spin–orbit coupling, but for the values that name the coupling", "program": "dft", "known_error": "In our tests on crystals other than halides to which it gave 4 to 6 eV, HSE06 missed 14 measured band gaps by 0.4 eV on average, nearly always too narrow, and 28 edges of absorption by as much, either way."}, "notes": ["HSE06's band edges were sought on its k-mesh, at points where the ground state's bands lie at or near their edges, and where its own levels pointed to a narrower gap. So a place that symmetry doesn't fix is usually taken from those bands, and is only rough.", "Coordinates of k are in the reciprocal axes of the conventional cell."], "values": {"band_gap_eV": 5.99, "gap_type": "indirect", "valence_top_at": "near k = (0.54, 0, 0)", "conduction_bottom_at": "Γ", "least_direct_gap_eV": 6.17, "least_direct_gap_at": "near k = (0, 0.11, 0)", "band_gap_with_spin_orbit_eV": 5.99}, "measured": ["Measured on Mg2SiO4 (forsterite, Pnma): band gap 8.7 eV (300 K, normal-incidence specular reflectance).", "Measured on Mg2SiO4 (forsterite, Pnma): band gap 8.4 eV (single crystal).", "Measured on Mg2SiO4 (forsterite, Pnma): band gap 8.8 eV.", "Measured on Mg2SiO4 (forsterite, Pnma): band gap 8.8 eV (298 K, approximate value)."], "structure": {"origin_choice": 2, "cell": {"a": 5.826, "b": 9.288, "c": 10.772}, "sites": [["Mg", "16f", 0.125, 0.4319, 0.125], ["Si", "8a", 0.125, 0.125, 0.125], ["O", "32h", 0.0335, 0.2622, 0.4532]], "relaxed_in": "r²SCAN", "starting_structure": "a calculated one from the Alexandria database"}, "ground_state": {"method": "r²SCAN", "program": "dft", "energy_above_hull_meV_per_atom": 96, "band_gap_eV": 4.97, "magnetic_order": "none"}, "notes_on_the_results": {"notes": ["Spin–orbit coupling doesn't change the gap in r²SCAN on this structure, and so is taken not to change HSE06's.", "The remaining notes are on the crystal's structure and ground state.", "The crystal lies 96 meV per atom above another structure of this formula, a measured one (COD 9014297) in space group Pnma."]}, "run_times": {"this_property": ["HSE06 single point with band energies (14 atoms, 32 k-points, bands at 4 k-points): 11 s on 16 vCPUs (AMD EPYC).", "r²SCAN+SOC single point with band energies (14 atoms, 72 k-points, with a search for the band edges over many further k-points): 14 s on 16 vCPUs (AMD EPYC).", "Together these used 6.7 vCPU-minutes.", "Of these, the runs added for a study of the band edges with spin–orbit coupling (methods run: r²SCAN+SOC) used 3.7 vCPU-minutes.", "A calculation may also rest on runs that weren't added for it."]}}